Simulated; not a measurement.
{"formula": "Co2O3", "space_group": "Pbcn", "property": "refractive index and optical absorption", "method": {"name": "r²SCAN+U by independent particles, moved to HSE06's gap, without excitons, local fields, phonons or spin–orbit coupling", "program": "dft"}, "notes": ["The onsets share the error of HSE06's gap. In our tests on eight compounds of Cr, Fe, Co or Ni without moments, HSE06's gap was always wider than the measured one, by 0.5 to 2.3 eV, about as much as it lay above plain r²SCAN's.", "Coordinates of k are in the reciprocal axes of the conventional cell.", "The remaining notes are on the crystal's structure and ground state.", "In a compound of low-spin Fe, Co or Ni without moments, the gap in r²SCAN+U can be too wide as well as too narrow."], "caution": "Some of these results are doubtful; see the notes after them.", "structure": {"cell": {"a": 6.856, "b": 4.806, "c": 4.99}, "sites": [["Co", "8d", 0.1032, 0.2493, 0.035], ["O", "4c", 0, 0.5536, 0.25], ["O", "8d", 0.1513, 0.1079, 0.3927]], "relaxed_in": "r²SCAN+U (U = 2.3 eV on Co)", "starting_structure": "a guess, made by putting other elements into another crystal's structure, and relaxing or resizing it with learned potentials"}, "values": {"refractive_index_at_long_wavelengths": 2.71, "electronic_permittivity": 7.34, "refractive_index_at_589_nm": 2.88, "refractive_index_at_589_nm_by_polarisation": {"along a": 2.85, "along b": 2.86, "along c": 2.93}, "birefringence_at_long_wavelengths": 0.063, "birefringence_at_589_nm": 0.076, "abbe_number": 13, "onset_of_direct_absorption_at_1_per_μm_eV": 3.72, "onset_above_band_gap_eV": 0.12, "onset_of_direct_absorption_at_10_per_μm_eV": 3.86, "direct_absorption_at_589_nm_per_μm": 0, "efficiency_of_an_ideal_solar_cell_0.5_μm_thick_by_direct_absorption_percent": 0.6}, "ground_state": {"method": "r²SCAN+U", "program": "dft", "energy_above_hull_meV_per_atom": 93, "magnetic_order": "none"}, "notes_on_the_results": {"notes": ["The shift to HSE06's gap, of 1.30 eV, is probably set by d or f levels. It would then be false for the other transitions, and this spectrum far from the real one.", "Every transition is moved up by 1.30 eV, which makes the least direct gap 3.61 eV, as in HSE06. That is also its band gap, to within 0.02 eV.", "The transition across r²SCAN+U's least direct gap, at a point near k = (0, 0.14, 0), is weak: its Kane energy 2|p|²/m is 0.02 eV, as a mean over polarisations (0.07 along a, 0.00 along b and 0.00 along c). The first transition at that point whose mean Kane energy is 1 eV or more lies 2.73 eV higher.", "The polarisations' onsets lie close together: their spread, from where one reaches 1 per μm to where all do, is 0.04 eV.", "Up to 11 eV, the mean ε₂, smoothed by 0.1 eV, has a peak of 14 at 4.5 eV.", "If this gap lies between the filled and the empty d levels of Co, HSE06 may overstate it, since in pyrite it sets such levels over 1 eV farther apart than GW does (Zhang and Jiang, 2021, Front. Chem. 9, 747972). The onsets would then be too high, and the index too low.", "The remaining notes are on the crystal's structure and ground state.", "Another structure of this formula, one built by analogy with a form of Fe₂O₃, in space group R-3c, lies 49 meV per atom below the crystal."], "on_the_method": {"known_error": "In our test on pyrite, in which so large a shift was set by d levels, this method put the edge of absorption over 1 eV too high."}}, "run_times": {"this_property": ["HSE06 single point with band energies (20 atoms, 64 k-points, bands at 2 k-points): 31 s on 16 vCPUs (AMD EPYC).", "r²SCAN+U single point with independent-particle optics (20 atoms, 240 k-points, 120-point k-mesh for the optics, 188 bands, k·p interpolation between the k-points): 2.5 min on 4 vCPUs (AMD EPYC).", "r²SCAN+U single point with independent-particle optics (20 atoms, 240 k-points, 1 k-point for the optics, 66 empty bands): 57 s on 4 vCPUs (AMD EPYC).", "Together these used 22 vCPU-minutes."]}}